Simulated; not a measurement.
{"formula": "YCo9Zn2", "space_group": "P4/mbm", "property": "relaxed structure and formation energy", "method": {"name": "r²SCAN", "program": "dft", "known_error": "On magnetic metals in our tests, it missed measured formation enthalpies by 0.08 eV per atom and volumes by 2% on average. Its competing phases and elements may have used any of our builds. Put on one zero, their energies agreed within 0.13 meV per atom in nine of ten, but about one magnetic run in fifty ended in another state."}, "notes": ["A learned potential took the relaxation's first steps, and DFT finished it. No distortion of lower symmetry was looked for, except any that an order of spins or orbitals brings, so the crystal may be unstable against one.", "The hull is built from a list of measured and predicted phases of these elements, in the same method. Most of those were relaxed by a learned potential and then loosely by DFT, which in a few left the potential's cell as it was.", "In our tests the cohesive energies of 22 transition metals missed by 0.4 eV per atom on average, and a compound carries its elements' errors in proportion.", "The states at the Fermi level are averaged over about 0.1 eV.", "A label such as Co1 counts that element's sites, in the structure's order.", "The formation energy is relative to hcp Y (ferromagnetic in r²SCAN, unlike the real metal; the moments lower that metal by about 40 meV per Y atom), ferromagnetic fcc Co (lower in r²SCAN than its usual form) and hcp Zn.", "Our list of phases has no other structure of this formula, so none was compared.", "r²SCAN puts the magnetic metals Cr, Fe and Co too low in energy beside many of their compounds, so one that has been made can seem unstable, most of all where that element is among its competing phases. In our tests, the formation energies of CoSb, Co₂P, Zr₂Co, HfCo₂, FeGe, FeSi and Cr₃Si lay about 0.1 to 0.2 eV per atom above measured ones, but those of Pt's alloys with Cr or Fe (CrPt₃, FePt, FePt₃ and Fe₃Pt) lay about as far below.", "r²SCAN can give a metal moments that are too large, or that the real one lacks, and can choose the wrong order."], "values": {"formation_energy_eV_per_atom": -0.054, "energy_above_hull_meV_per_atom": 59, "cohesive_energy_eV_per_atom": 4.19, "band_gap_eV": 0.0, "states_at_fermi_level_per_eV_per_atom": 0.71, "unenhanced_sommerfeld_coefficient_mJ_per_K2_per_mol_of_atoms": 1.66, "density_g_per_cm3": 8.18, "volume_Å3_per_atom": 12.68, "magnetic_order": "ferromagnetic", "kind_of_order_is_decided_in_this_method": true, "net_moment_μB_per_formula_unit": 14.69, "dimensions_of_bonding": 3, "is_polar": false, "nearest_neighbours_Å": {"Co–Co": 2.27, "Co–Zn": 2.56, "Y–Co": 2.98}, "neighbours": {"Y": "16 Co (8 at 2.98 and 8 at 3.14 Å) and 4 Zn at 3.18 Å", "Co1": "8 Co (4 at 2.37 and 4 at 2.38 Å) and 4 Zn at 2.74 Å [icosahedron]", "Co2": "8 Co at 2.38 to 2.51 Å, 2 Zn at 2.79 Å and 2 Y at 2.98 Å [distorted icosahedron]", "Co3": "7 Co at 2.27 to 2.53 Å, 3 Zn (1 at 2.56 and 2 at 2.66 Å) and 2 Y at 3.14 Å [icosahedron]", "Zn": "12 Co at 2.56 to 2.79 Å, 1 Zn at 2.66 Å and 2 Y at 3.18 Å"}, "lowest_mixture_of_other_formulas": [{"formula": "Co", "share_of_atoms": 0.75}, {"formula": "YZn2", "space_group": "Imma", "share_of_atoms": 0.25, "formation_energy_eV_per_atom": -0.453, "structure_is_by_analogy": true}], "energy_above_that_mixture_meV_per_atom": 59}, "structure": {"cell": {"a": 7.963, "c": 4.801}, "sites": [["Y", "2a", 0, 0, 0], ["Co", "2c", 0, 0.5, 0.5], ["Co", "8j", 0.0704, 0.2095, 0.5], ["Co", "8k", 0.1778, 0.6778, 0.2363], ["Zn", "4g", 0.382, 0.882, 0]], "relaxed_in": "r²SCAN", "before_relaxation": {"source": "a calculated one from the Alexandria database", "space_group": "P4/mbm", "cell": {"a": 8.032, "c": 4.769}, "sites": [["Y", "2a", 0, 0, 0], ["Co", "2c", 0, 0.5, 0.5], ["Co", "8j", 0.0688, 0.2109, 0.5], ["Co", "8k", 0.1779, 0.6779, 0.2362], ["Zn", "4g", 0.3815, 0.8815, 0]]}}, "run_times": {"relaxation_and_ground_state": ["The learned potential PET-OMat, first guess at the structure, which DFT may not use (24 atoms): 18 s on 4 vCPUs (Intel Xeon).", "r²SCAN single point, 2 runs (24 atoms): 22 s (144 k-points, light settings) and 48 s (45 k-points, spin-polarised) on 4 vCPUs (Intel Xeon).", "r²SCAN single point, 17 runs (spin-polarised): from 10 s (24 atoms, 144 k-points, light settings) to 4.4 min (48 atoms, 72 k-points, light settings) on 16 vCPUs, summing to 17 min.", "r²SCAN relaxation, 3 runs (spin-polarised): from 61 s (24 atoms, 128 k-points, 6 steps) to 2.4 min (48 atoms, 64 k-points, 6 steps) on 16 vCPUs (Intel Xeon), summing to 5.7 min.", "r²SCAN single point (48 atoms, 72 k-points, spin-polarised, light settings): 3.7 min on 16 vCPUs (Intel Xeon).", "r²SCAN single point with band energies (24 atoms, 300 k-points, bands at 93 k-points, spin-polarised): 1.8 min on 16 vCPUs (Intel Xeon).", "Together these used 7.6 vCPU-hours."]}}